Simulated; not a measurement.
{"formula": "CuFeCm2O6", "space_group": "P2_1/c", "property": "Bader charges", "method": {"name": "r²SCAN+U (U = 3 eV on Cu and 2.5 eV on Fe), with Bader's analysis of the density", "program": "our DFT code", "known_error": "In our tests on over 100 crystals, our DFT code's and VASP's mean charges of an element differed by 0.01 e in the median, and by about 0.3 e at most, in perchlorates, where our DFT code's match a calculation with all the electrons."}, "notes": ["A Bader charge is not an oxidation state: in a salt it's usually smaller, and in an alloy it also counts how the atoms share the space.", "Our own script averages the atoms' charges, and gives any maximum of the density on a bond between two like atoms of a non-metal or metalloid to those atoms.", "The values leave out spin–orbit coupling.", "The remaining notes are on the crystal's structure and ground state.", "Nearly all the compounds of Cm from which the hull is built are copies of like elements' compounds, so a missing competing phase is likelier than usual.", "The ground state's two gaps alone don't show whether spin–orbit coupling has inverted the bands.", "In our tests on ten oxides and oxychlorides of divalent Cu, the gap in r²SCAN with a U missed measured ones by 0.4 eV on average, and was from 1.0 too narrow to 0.4 too wide.", "With spin–orbit coupling a gap in r²SCAN+U is usually too narrow, unless the bands are inverted, so it needn't be nearer the real one than the gap without.", "r²SCAN+U can choose the wrong magnetic order, or give one to a crystal that really has none.", "Where Cu is beyond divalent, the gap and the moments can be false: r²SCAN with a U gave both to LaCuO₃, whose films are paramagnetic metals (Wang et al., arXiv:2504.07369, 2025)."], "values": {"mean_charges_e": {"Cu": 1.35, "Fe": 1.89, "Cm": 2.14, "O": -1.25}, "mean_basin_volumes_Å3": {"Cu": 7.7, "Fe": 7.0, "Cm": 16.1, "O": 11.4}}, "structure": {"cell": {"a": 5.386, "b": 5.576, "c": 9.407, "beta": 125.1}, "sites": [["Cu", "2a", 0, 0, 0], ["Fe", "2d", 0.5, 0, 0.5], ["Cm", "4e", 0.2638, 0.0571, 0.7497], ["O", "4e", 0.1623, 0.0231, 0.2512], ["O", "4e", 0.253, 0.7037, 0.0465], ["O", "4e", 0.3443, 0.2074, 0.0475]], "relaxed_in": "r²SCAN+U (U = 3 eV on Cu and 2.5 eV on Fe)", "starting_structure": "a guess, made by putting other elements into another crystal's structure, with its cell estimated from like compounds, by learned potentials and a fit to DFT's volumes"}, "ground_state": {"method": "r²SCAN+U", "program": "our DFT code", "energy_above_hull_meV_per_atom": 26, "magnetic_order": "ferrimagnetic"}, "run_times": {"this_property": ["Our DFT code, r²SCAN+U single point with Bader charges (20 atoms, 180 k-points, spin-polarised): 3.1 min on 16 vCPUs (Intel Xeon)."]}}